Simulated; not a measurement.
{"formula": "Ba4Au3Ga", "space_group": "Pmm2", "property": "relaxed structure and formation energy", "method": {"name": "r²SCAN", "program": "dft", "known_error": "On alloys and other crystals with few anions or none in our tests, it missed measured formation enthalpies by 0.05 eV per atom and volumes by 1.5% on average. Its competing phases and elements may have used any of our builds. Put on one zero, their energies agreed within 0.13 meV per atom in nine of ten, but about one magnetic run in fifty ended in another state."}, "notes": ["A learned potential took the relaxation's first steps, and DFT finished it. No distortion of lower symmetry was looked for, except any that an order of spins or orbitals brings, so the crystal may be unstable against one.", "The values with spin–orbit coupling rest on a further run, with no atom moved. All the others leave it out.", "The hull is built from a list of measured and predicted phases of these elements, in the same method. Most of those were relaxed by a learned potential and then loosely by DFT, which in a few left the potential's cell as it was.", "In our tests the cohesive energies of 22 transition metals missed by 0.4 eV per atom on average, and a compound carries its elements' errors in proportion.", "The states at the Fermi level are averaged over about 0.1 eV.", "A label such as Ba1 counts that element's sites, in the structure's order.", "The formation energy is relative to bcc Ba, fcc Au and α-Ga.", "Our list of phases has no other structure of this formula, so none was compared."], "values": {"formation_energy_eV_per_atom": -0.675, "energy_above_hull_meV_per_atom": 39, "cohesive_energy_eV_per_atom": 3.33, "band_gap_eV": 0.0, "states_at_fermi_level_per_eV_per_atom": 0.6, "unenhanced_sommerfeld_coefficient_mJ_per_K2_per_mol_of_atoms": 1.43, "density_g_per_cm3": 7.35, "volume_Å3_per_atom": 34.19, "magnetic_order": "none", "formation_energy_with_spin_orbit_eV_per_atom": -0.674, "band_gap_with_spin_orbit_eV": 0.0, "states_at_fermi_level_with_spin_orbit_per_eV_per_atom": 0.63, "dimensions_of_bonding": 3, "is_polar": true, "nearest_neighbours_Å": {"Au–Ga": 2.81, "Au–Au": 3.04, "Ba–Au": 3.33, "Ba–Ga": 3.35}, "neighbours": {"Ba1": "3 Au (2 at 3.33 and 1 at 3.46 Å), 4 Ga at 3.51 Å and 6 Ba (2 at 4.23 and 4 at 4.32 Å)", "Ba2": "2 Ga at 3.35 Å, 5 Au (1 at 3.42 and 4 at 3.52 Å) and 6 Ba (2 at 4.23 and 4 at 4.30 Å)", "Ba3": "7 Au (2 at 3.43, 4 at 3.44 and 1 at 3.74 Å) and 6 Ba (2 at 4.10 and 4 at 4.30 Å)", "Ba4": "6 Au at 3.44 Å, 1 Ga at 3.73 Å and 6 Ba (2 at 4.10 and 4 at 4.32 Å)", "Au1 and Au2": "2 Au at 3.04 Å (107° apart) and 7 Ba at 3.42 to 3.46 Å", "Au3": "2 Ga at 2.81 Å (121° apart) and 7 Ba (2 at 3.33, 4 at 3.52 and 1 at 3.74 Å)", "Ga": "2 Au at 2.81 Å (121° apart) and 7 Ba (2 at 3.35, 4 at 3.51 and 1 at 3.73 Å)"}, "lowest_mixture_of_other_formulas": [{"formula": "BaAu", "space_group": "Pnma", "share_of_atoms": 0.75, "formation_energy_eV_per_atom": -0.789, "structure_is_from": "the Materials Project"}, {"formula": "Ba8Ga7", "space_group": "P2_13", "share_of_atoms": 0.144, "formation_energy_eV_per_atom": -0.468, "structure_is_from": "the Materials Project"}, {"formula": "Ba5Ga6", "space_group": "P6_3/mcm", "share_of_atoms": 0.106, "formation_energy_eV_per_atom": -0.515, "structure_is_from": "the Materials Project"}], "energy_above_that_mixture_meV_per_atom": 39}, "structure": {"cell": {"a": 4.603, "b": 4.892, "c": 12.148}, "sites": [["Ba", "1a", 0, 0, 0], ["Ba", "1b", 0, 0.5, 0.2844], ["Ba", "1c", 0.5, 0, 0.5059], ["Ba", "1d", 0.5, 0.5, 0.7765], ["Au", "1a", 0, 0, 0.7148], ["Au", "1b", 0, 0.5, 0.5659], ["Au", "1c", 0.5, 0, 0.1977], ["Ga", "1d", 0.5, 0.5, 0.0839]], "relaxed_in": "r²SCAN", "before_relaxation": {"source": "a calculated one from the Alexandria database", "space_group": "Pmm2", "cell": {"a": 4.662, "b": 4.903, "c": 12.303}, "sites": [["Ba", "1a", 0, 0, 0], ["Ba", "1b", 0, 0.5, 0.2829], ["Ba", "1c", 0.5, 0, 0.5041], ["Ba", "1d", 0.5, 0.5, 0.7768], ["Au", "1a", 0, 0, 0.7152], ["Au", "1b", 0, 0.5, 0.5646], ["Au", "1c", 0.5, 0, 0.1997], ["Ga", "1d", 0.5, 0.5, 0.0808]]}}, "notes_on_the_results": {"notes": ["The relaxed crystal is itself among the listed phases, one from Alexandria.", "No lower state came from starting with parallel spins."]}, "run_times": {"relaxation_and_ground_state": ["The learned potential PET-MAD, first guess at the structure, which DFT may not use (8 atoms): 16 s on 4 vCPUs (AMD EPYC).", "r²SCAN single point, 5 runs (8 atoms): from 18 s (120 k-points, light settings) to 35 s (336 k-points) on 4 vCPUs (AMD EPYC), summing to 2.3 min.", "r²SCAN relaxation, 2 runs (8 atoms): 15 s (128 k-points, 4 steps) and 24 s (336 k-points, 5 steps) on 16 vCPUs (AMD EPYC).", "r²SCAN single point with band energies (8 atoms, 168 k-points, bands at 177 k-points): 17 s on 16 vCPUs (AMD EPYC).", "r²SCAN single point with density of states (8 atoms, 72 k-points, 576-point k-mesh for the density of states): 45 s on 4 vCPUs (AMD EPYC).", "r²SCAN+SOC single point with density of states (8 atoms, 72 k-points, 576-point k-mesh for the density of states): 46 s on 16 vCPUs (AMD EPYC).", "Together these used 40 vCPU-minutes."]}}